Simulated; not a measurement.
{"formula": "Cs2SO4", "space_group": "Pnma", "property": "relaxed structure and formation energy", "method": {"name": "r²SCAN", "program": "dft", "known_error": "On oxides and halides in our tests, it missed measured formation enthalpies by 0.07 eV per atom and volumes by 1% on average. Its competing phases and elements may have used one too. Put on one zero, their energies agreed within 0.13 meV per atom in nine of ten, but about one magnetic run in fifty ended in another state."}, "notes": ["A learned potential took the relaxation's first steps, and DFT finished it. No distortion of lower symmetry was looked for, except any that an order of spins or orbitals brings, so the crystal may be unstable against one.", "The hull is built from a list of measured and predicted phases of these elements, in the same method. Most of those were relaxed by a learned potential and then loosely by DFT, which in a few left the potential's cell as it was.", "A label such as Cs1 counts that element's sites, in the structure's order.", "The formation energy is relative to bcc Cs, orthorhombic S₈ and O₂ molecules.", "The gap in r²SCAN is typically 20 to 30% too narrow, by our tests."], "values": {"formation_energy_eV_per_atom": -2.043, "energy_above_hull_meV_per_atom": 0, "cohesive_energy_eV_per_atom": 4.28, "band_gap_eV": 6.04, "gap_is_direct": false, "least_direct_gap_eV": 6.05, "density_g_per_cm3": 4.23, "volume_Å3_per_atom": 20.29, "magnetic_order": "none", "dimensions_of_bonding": 3, "is_polar": false, "nearest_neighbours_Å": {"S–O": 1.48, "Cs–O": 3.06}, "neighbours": {"Cs1": "9 O at 3.06 to 3.38 Å", "Cs2": "11 O at 3.18 to 3.63 Å [2 more O at 4.29 Å]", "S": "4 O (1 at 1.48 and 3 at 1.49 Å)", "O1": "1 S at 1.49 Å and 5 Cs at 3.06 to 3.46 Å", "O2": "1 S at 1.48 Å and 5 Cs at 3.20 to 3.63 Å", "O3": "1 S at 1.49 Å and 5 Cs at 3.09 to 3.34 Å"}, "shortest_distances_of_other_pairs_Å": {"Cs–S": 3.58}, "lowest_mixture_of_other_formulas": [{"formula": "Cs6O(SO4)2", "space_group": "Fm-3m", "share_of_atoms": 0.607, "formation_energy_eV_per_atom": -1.851, "structure_is_by_analogy": true}, {"formula": "Cs2S2O7", "space_group": "P-1", "share_of_atoms": 0.393, "formation_energy_eV_per_atom": -1.809, "structure_is_by_analogy": true}], "energy_above_that_mixture_meV_per_atom": -209}, "measured": ["Measured at an unlisted temperature: a = 8.239 Å, b = 6.256 Å and c = 10.937 Å (Weber et al., Journal of Physics: Condensed Matter 1, 8543, 1989; COD 1530987). The relaxed volume is 0.8% larger. In the measured cell, the relaxed fractional coordinates put every atom within 0.04 Å of its measured place.", "The measured heat capacity is 19.27 J/(K·mol of atoms), at 298 K (quoted by the CRC Handbook of Chemistry and Physics, 2000).", "The measured standard entropy is 30.27 J/(K·mol of atoms), at 298 K (quoted by the CRC Handbook of Chemistry and Physics, 2000).", "The measured quadrupole coupling of its S atoms is 0.813 ± 0.05 MHz, for ³³S, by solid-state NMR (quoted by Gerothanassis and Kridvin, Molecules, 2024).", "The measured asymmetry of the field gradient of its S atoms is 0.4 ± 0.1, by solid-state NMR (quoted by Gerothanassis and Kridvin, Molecules, 2024).", "Measured: density 4.2523 g/cm³ (orthorhombic, single crystal, 273 K).", "Measured: density 4.243 g/cm³ (orthorhombic, single crystal, 293 K).", "Measured: density 4.243 g/cm³ (298 K).", "Measured: formation enthalpy -1443 kJ/mol (orthorhombic).", "Measured: formation enthalpy -1410.2 kJ/mol (298 K).", "Measured: formation enthalpy -2.101 eV/atom (orthorhombic H1_6, 298 K).", "Measured: volume 20.13 Å³/atom (diffraction).", "Measured: volume 20.00 Å³/atom (diffraction)."], "structure": {"cell": {"a": 8.279, "b": 6.259, "c": 10.962}, "sites": [["Cs", "4c", 0.0121, 0.25, 0.1982], ["Cs", "4c", 0.3264, 0.25, 0.9086], ["S", "4c", 0.2587, 0.25, 0.5828], ["O", "4c", 0.2026, 0.25, 0.4536], ["O", "4c", 0.4376, 0.25, 0.5881], ["O", "8d", 0.1949, 0.056, 0.6448]], "relaxed_in": "r²SCAN", "before_relaxation": {"source": "a measured one from the Crystallography Open Database", "space_group": "Pnma", "cell": {"a": 8.239, "b": 6.256, "c": 10.937}, "sites": [["Cs", "4c", 0.0112, 0.25, 0.2015], ["Cs", "4c", 0.323, 0.25, 0.9094], ["S", "4c", 0.2594, 0.25, 0.5827], ["O", "4c", 0.2023, 0.25, 0.4546], ["O", "4c", 0.4374, 0.25, 0.5867], ["O", "8d", 0.1961, 0.0576, 0.6446]]}}, "notes_on_the_results": {"notes": ["Learned potentials relaxed some other structures of this formula and put them higher, and DFT didn't calculate them, so one may still be lower. Of those with another symmetry than this one, the nearest is in space group Cmcm, and is estimated to lie about 35 meV per atom higher.", "The relaxed crystal is itself among the listed phases, one from the Materials Project, and the Materials Project or the COD lists a sample in its space group.", "No moments survive from a start with parallel spins.", "The band gap is indirect, from a point near k = (0, 0.25, 0) to Γ. At their nearest, the two edges' k-points lie 0.25 Å⁻¹ apart. The least direct gap lies at Γ. Here k is in the reciprocal axes of the conventional cell."]}, "run_times": {"relaxation_and_ground_state": ["r²SCAN single point (28 atoms, 24 k-points, spin-polarised): 55 s on 4 vCPUs (Intel Xeon).", "r²SCAN single point (28 atoms, 72 k-points): 7 s on 16 vCPUs (AMD EPYC).", "r²SCAN relaxation (28 atoms, 24 k-points, 5 steps): 11 s on 16 vCPUs (Intel Xeon).", "r²SCAN single point with band energies, 2 runs (28 atoms, 24 k-points): 8 s (bands at 11 k-points) and 11 s (bands at 43 k-points) on 16 vCPUs (AMD EPYC).", "Together these used 14 vCPU-minutes."]}}